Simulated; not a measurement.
{"formula": "Ca4Pd4Si3", "space_group": "C2/c", "property": "surface energy and work function", "of": {"face": "(0 0 1)", "termination": "Pd, with Si at 0.31 Å beneath it as cut"}, "method": {"name": "r²SCAN on a slab", "program": "dft", "known_error": "In our r²SCAN tests, work functions were 0.2 eV too low on average and up to 0.7 (37 faces of 16 crystals), and five elements' mean surface energies within 21% of measurement; compounds' are untested."}, "notes": ["The surface stress is rough: in our test on one face of a metal, it went from 0.8 to 1.9 N/m with the mesh and the thickness.", "The slab is bare and stoichiometric. A learned potential (PET-OMat) chose its cut and starting positions, from which r²SCAN relaxed it. A reconstruction may have been missed, and no other thickness was tried."], "caution": "Some of these results are doubtful; see the notes after them.", "values": {"surface_energy_J_per_m2": 1.0, "work_function_eV": 2.66, "tensile_surface_stress_averaged_over_directions_N_per_m": 1.3, "outer_atoms_move_out_from_slab_middle_A": {"Pd": -1.85}}, "structure": {"cell": {"a": 20.845, "b": 5.68, "c": 7.825, "beta": 109.33}, "sites": [["Ca", "8f", 0.0676, 0.1336, 0.1736], ["Ca", "8f", 0.1695, 0.3754, 0.9068], ["Pd", "8f", 0.0616, 0.364, 0.5245], ["Pd", "8f", 0.2217, 0.1366, 0.3206], ["Si", "4e", 0, 0.6163, 0.25], ["Si", "8f", 0.1721, 0.1324, 0.5669]], "relaxed_in": "r²SCAN", "starting_structure": "a calculated one from the Materials Project", "slab": {"atoms": 44, "thickness_A": 14.8, "surface_cell": {"a": 5.68, "b": 10.8, "gamma": 74.8}}}, "ground_state": {"method": "r²SCAN", "program": "dft", "energy_above_hull_meV_per_atom": 0, "magnetic_order": "none"}, "notes_on_the_results": {"notes": ["Relaxing forms new Pd–Si bonds of 2.56 Å in place of severed ones.", "It moves Pd atoms by up to 2.6 Å, so the values are of a face that has rearranged, and may no longer end as it was cut.", "The cut breaks 16.9 Ca–Pd (2.93 to 3.34 Å), 10.1 Ca–Si (3.06 to 3.14 Å), 6.8 Ca–Ca (3.49 to 3.70 Å), 6.8 Pd–Si (2.47 to 2.55 Å) and 3.4 Pd–Pd (2.91 to 2.96 Å) bonds per nm², besides 3.4 Ca–Si (3.45 Å) contacts, for the two new faces together.", "Another cut of this face gives 1.19 J/m²."]}, "run_times": {"this_property": ["The learned potential PET-OMat, first guess at the structure, which DFT may not use (22 atoms): 13 s on 4 vCPUs (AMD EPYC).", "The learned potential PET-OMat, screening and relaxations of candidate slabs, 3 runs (at most 112 atoms): from 69 s (1 face) to 6.5 min (16 faces) on 16 vCPUs, summing to 9.4 min.", "r²SCAN relaxation in a fixed cell, 4 runs (cell with vacuum): from 1.8 min (44 atoms, 35 k-points, 5 steps) to 5.2 min (88 atoms, 14 k-points, 5 steps) on 16 vCPUs (Intel Xeon), summing to 13 min.", "r²SCAN single point, 8 runs: from 60 s (22 atoms, 500 k-points) to 5.2 min (88 atoms, 30 k-points, cell with vacuum) on 16 vCPUs, summing to 19 min.", "Together these used 11 vCPU-hours.", "These runs were for 4 cuts of its faces together."]}}